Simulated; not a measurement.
{"formula": "Mg2SnSiP4", "space_group": "I-4", "property": "point defect", "of": {"defect": "Ni on Sn's site"}, "method": {"name": "HSE06 supercell at one k-point, with the atoms held where r²SCAN left them after a search in PBEsol, and corrected for its size", "program": "VASP 6.6.1, with our DFT code for the band gap and the permittivities, and pydefect 0.10.1 for the correction", "known_error": "Twelve levels of V to Ni in five semiconductors, none an oxide or halide, lay 0.2 eV too near the valence band on average and up to 0.75."}, "notes": ["Charges from +2 to −4 were calculated, in a supercell of 48 atoms whose images lie 10.7 Å apart. There, at one mean-value k-point, away from Γ, VASP relaxed 30 defect structures with PBEsol, and then, with r²SCAN, the best at each charge that the defect held. A relaxation stops, often at its first step in the second functional, once it is predicted to gain under 4 meV more in the first or 8 meV in the second, and that gain is counted. One that runs out of steps may have up to 50 meV left. The size correction (after Kumagai and Oba) uses a static permittivity of 10.3 to 10.9 by axis.", "VASP then ran HSE06 on six of the defect's structures and on the perfect cell, with the atoms held. Those are the states that were stable in r²SCAN or might become so, and the hybrid hasn't tested any other charge. The valence-band top is the perfect cell's highest level, moved by r²SCAN's step from its k-point to the true top, and the gap of 2.3 eV is HSE06's by our DFT code. These values leave out spin–orbit coupling, which hardly changes the ground state's gap.", "Where Ni has a partly filled d or f shell, its levels are less sure, since its structures and spins are r²SCAN's, and a hybrid too can misplace such a shell.", "Only the nearest neighbours are listed, so longer bonds may be left out.", "The remaining notes are on the crystal's structure and ground state.", "The gap in r²SCAN is typically 20 to 30% too narrow, by our tests."], "structure": {"cell": {"a": 5.8, "c": 10.888}, "sites": [["Mg", "2a", 0, 0, 0], ["Mg", "2c", 0, 0.5, 0.25], ["Sn", "2b", 0, 0, 0.5], ["Si", "2d", 0, 0.5, 0.75], ["P", "8g", 0.2287, 0.273, 0.8661]], "relaxed_in": "r²SCAN", "starting_structure": "a calculated one from the Open Quantum Materials Database"}, "values": {"host_band_gap_eV": 2.34, "stable_charges": [1, 0, -1, -2], "transition_levels": [{"charges": "+1/0", "above_valence_band_eV": 0.21, "below_conduction_band_eV": 2.13}, {"charges": "0/-1", "above_valence_band_eV": 0.61, "below_conduction_band_eV": 1.73}, {"charges": "-1/-2", "above_valence_band_eV": 1.41, "below_conduction_band_eV": 0.93}]}, "ground_state": {"method": "r²SCAN", "program": "our DFT code", "energy_above_hull_meV_per_atom": 4, "magnetic_order": "none"}, "notes_on_the_results": {"notes": ["As the Fermi level rises through the gap, the defect's charge goes from +1 to 0, then −1, then −2. (+1/0) lies 0.21 eV above the valence-band top and 2.13 eV below the conduction-band bottom. (0/−1) lies 0.61 eV above the valence-band top and 1.73 eV below the conduction-band bottom. (−1/−2) lies 1.41 eV above the valence-band top and 0.93 eV below the conduction-band bottom.", "Counting from the valence-band top, the study from r²SCAN's energies, in the same gap, has (+2/+1) at 0.06 eV; (+1/0) at 0.45 eV; (0/−1) at 0.84 eV; (−1/−2) at 1.75 eV.", "At a charge of −2, with two unpaired electrons and 86% of the atoms' spin on one Ni, it has 4 P at 2.31 Å, where Sn had 4 P at 2.52 Å. At a charge of −1, with three unpaired electrons and 67% of the atoms' spin on one Ni, it has 4 P at 2.27 Å, where Sn had 4 P at 2.52 Å. At a charge of 0, with two unpaired electrons and 72% of the atoms' spin on one Ni, it has 4 P at 2.24 Å, where Sn had 4 P at 2.52 Å. At a charge of +1, with one unpaired electron and 81% of the atoms' spin on one Ni, it has 4 P at 2.20 to 2.23 Å, where Sn had 4 P at 2.52 Å."]}, "run_times": {"this_property": ["Our DFT code, r²SCAN single point (8 atoms, 4×4×4 k-mesh): 6 s on 4 vCPUs (AMD EPYC).", "Our DFT code, HSE06 single point with band energies (8 atoms, 4×4×4 k-mesh, bands at 2 k-points): 41 s on 16 vCPUs (AMD EPYC).", "Our DFT code, r²SCAN single point with band energies (8 atoms, 5×5×5 k-mesh, bands at 4 k-points): 9 s on 4 vCPUs (AMD EPYC).", "Our DFT code, r²SCAN DFPT Γ-point phonons, permittivity and Born charges with their ground state (8 atoms, 75 k-points, further k-points of its own for the field's response): 23 s on 16 vCPUs (AMD EPYC).", "pydefect, finite-size charge corrections, 37 runs: 2 to 3 s each on 4 vCPUs, summing to 78 s.", "Its runs, timed or not, include those on the perfect crystal, and the semilocal search for the defect's structures."]}}